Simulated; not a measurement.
{"formula": "YbOBr", "space_group": "P4/nmm", "property": "band gap and magnetic moments under pressure", "method": {"name": "r²SCAN+rVV10, from cells of slightly less and more volume with the shape and atoms relaxed, at 0 K", "program": "dft", "known_error": "In our tests of r²SCAN on nine mostly stiff crystals without moments, the gap's dE/d ln V was on average 1.0 eV from the measured one and its dE/dP 7 meV per GPa, though a soft crystal's error per GPa can be many times that, and those tests say nothing of a magnet's slopes."}, "notes": ["Its molecules, chains or layers are only weakly bound to one another, so the modulus, and any slope per GPa, is rough.", "The remaining notes are on the crystal's structure and ground state.", "r²SCAN binds trivalent Yb too weakly, by about 0.6 eV for each Yb atom beyond its usual error, and divalent YbCl₂ by 0.4, in our tests against measurement. It also puts Yb's filled 4f levels too high, which narrows the gap of a compound of divalent Yb or closes it.", "The ground state's two gaps alone don't show whether spin–orbit coupling has inverted the bands.", "Beside the open 4f shell of trivalent Ce, Eu or Yb, the gap in r²SCAN+rVV10 usually opens at the 4f levels, and was 4 to 8 times too narrow in our tests on five oxides.", "r²SCAN+rVV10 can choose the wrong magnetic order, or give one to a crystal that really has none."], "caution": "Some of these results are doubtful; see the notes after them.", "structure": {"origin_choice": 2, "cell": {"a": 3.746, "c": 8.318}, "sites": [["Yb", "2c", 0.25, 0.25, 0.1362], ["O", "2a", 0.75, 0.25, 0], ["Br", "2c", 0.25, 0.25, 0.6687]], "relaxed_in": "r²SCAN+rVV10", "starting_structure": "a measured one from the Crystallography Open Database"}, "values": {"gap_slope_with_pressure_meV_per_GPa": -2.5, "gap_slope_with_log_volume_eV": 0.07, "least_direct_gap_slope_with_log_volume_eV": 0.06, "log_moment_slope_with_log_volume": 0.0, "hydrostatic_bulk_modulus_GPa": 29.5}, "ground_state": {"method": "r²SCAN+rVV10", "program": "dft", "energy_above_hull_meV_per_atom": 5, "band_gap_eV": 0.28, "band_gap_with_spin_orbit_eV": 0.19, "magnetic_order": "ferromagnetic", "kind_of_order_is_decided_in_this_method": false}, "notes_on_the_results": {"notes": ["With 1% less and more volume (steps of 0.01 in ln V), and the shape and atoms relaxed, in the same magnetic order, the pressure changes by +0.31 and −0.28 GPa, which is a bulk modulus of 29.5 GPa. Each 1% of volume changes a by 0.07% and c by 0.86%.", "The r²SCAN+rVV10 gap changes by −1 meV when squeezed and by +1 meV when stretched, so dE/d ln V is 0.07 eV and dE/dP is −2.5 meV per GPa.", "The gap stays direct, so the least direct gap has nearly the same slope.", "The integral of the spin density's size, which is 0.34 μB per atom, changes by 0.00% when squeezed and by +0.01% when stretched, so d ln m/d ln V is 0.00. The net moment doesn't change.", "A slope of under 1 eV in the volume is within the method's error, so even its sign is unsure.", "Spin–orbit coupling may invert the bands, and these values, which leave it out, could then be far off.", "The remaining notes are on the crystal's structure and ground state.", "The crystal lies 5 meV per atom above another structure of this formula, one built by analogy with a form of YbOCl, in space group R-3m.", "The magnetic order is undecided, since the lowest states are too close to rank with confidence."]}, "run_times": {"this_property": ["r²SCAN+rVV10 relaxation in a fixed cell, 5 runs (6 atoms, 294 k-points, spin-polarised): from 17 s (1 step) to 58 s (4 steps) on 16 vCPUs, summing to 2.6 min.", "r²SCAN+rVV10 single point with band energies, 3 runs (6 atoms, 294 k-points, bands at 122 k-points, spin-polarised): 15 to 17 s each on 16 vCPUs (AMD EPYC), summing to 48 s.", "Together these used 54 vCPU-minutes."]}}